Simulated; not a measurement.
{"formula": "MoF3", "space_group": "R-3c", "property": "phonon spectrum", "method": {"name": "harmonic phonons by finite displacements in r²SCAN+U", "program": "The DFT code for the forces and phonopy 4.13 for the interpolation, with our own scripts for the force constants and sums", "known_error": "In our tests of r²SCAN on magnetic insulators, mostly with a U, the highest optical frequency at Γ, without any longitudinal shift, was typically 1% from the measured one and at worst 35% (17 crystals), and the entropy, which lacks the spins' part, up to 22% too low (4)."}, "notes": ["The force constants are from frozen waves at 8 distinct wavevectors, on a superlattice that is at least 15 Å across.", "The LO–TO splitting is from Born charges and ε∞ found by perturbation theory with PBEsol+U, on the crystal as relaxed in PBEsol+U, with a U of 4.38 eV on Mo, so the longitudinal modes and the highest frequency are less sure than the rest.", "The optical frequencies at Γ are without the shift of the longitudinal modes.", "The sums over the modes are given whether or not the crystal survives to each temperature, and leave out anharmonicity, thermal expansion and the spins' part.", "An instability between the calculated wavevectors could be missed, as could a weak one to a uniform strain.", "The Debye temperature is that of a Debye spectrum with the same mean frequency, and can lie far from the usual one, which rests on the sound waves.", "The dispersion's lines are in the reciprocal axes of the conventional cell, and run from Γ up to the wave that doubles the primitive cell. A point with * is interpolated, which is least sure for the lowest branches, and can make a real mode imaginary. At ζ = 0 the longitudinal modes have their shift for that direction.", "Wavevectors q are in the reciprocal axes of the conventional cell.", "The remaining notes are on the crystal's structure and ground state.", "The gap in r²SCAN+U may be too narrow, but a U on Mo or W can also open a gap in a crystal that is really a metal.", "r²SCAN+U can choose the wrong magnetic order, or give one to a crystal that really has none."], "structure": {"cell": {"a": 5.187, "c": 14.612}, "sites": [["Mo", "6b", 0, 0, 0], ["F", "18e", 0.3591, 0, 0.25]], "relaxed_in": "r²SCAN+U (U = 2.7 eV on Mo)", "starting_structure": "a measured one from the Crystallography Open Database"}, "values": {"has_imaginary_modes": false, "highest_frequency_cm-1": 635, "optical_frequencies_at_gamma_cm-1": [123, 123, 183, 183, 201, 201, 202, 205, 218, 246, 262, 262, 354, 354, 360, 479, 479, 481, 521, 521, 614], "highest_longitudinal_frequency_at_gamma_cm-1": 635, "frequencies_at_zone_boundary_cm-1": {"q = (0, 1/2, 1)": [70, 74, 104, 110, 110, 144, 153, 167, 168, 202, 230, 238, 238, 243, 272, 364, 371, 407, 478, 479, 481, 521, 586, 602], "q = (1/2, 0, 1/2)": [97, 97, 105, 105, 127, 127, 153, 153, 191, 191, 217, 217, 301, 301, 312, 312, 339, 339, 505, 505, 506, 506, 610, 610], "q = (0, 0, 3/2)": [102, 102, 102, 102, 131, 131, 178, 178, 178, 178, 199, 199, 313, 313, 313, 313, 326, 326, 504, 504, 504, 504, 625, 625]}, "dispersion_cm-1": {"(ζ, 0, 0)": {"ζ = 0": [0, 0, 0, 123, 123, 183, 185, 201, 202, 203, 205, 218, 246, 262, 262, 354, 359, 360, 479, 481, 521, 521, 614, 615], "ζ = 3/8*": [60, 68, 100, 119, 124, 149, 157, 173, 173, 206, 211, 222, 263, 286, 310, 325, 345, 366, 487, 494, 508, 517, 602, 610], "ζ = 3/4": [50, 89, 110, 116, 133, 138, 162, 171, 174, 188, 212, 217, 257, 303, 308, 327, 333, 376, 479, 504, 505, 514, 609, 615], "ζ = 9/8*": [67, 68, 100, 118, 127, 161, 164, 178, 179, 188, 206, 212, 277, 279, 308, 326, 352, 353, 487, 492, 508, 518, 618, 620], "ζ = 3/2": [70, 74, 104, 110, 110, 144, 153, 167, 168, 202, 230, 238, 238, 243, 272, 364, 371, 407, 478, 479, 481, 521, 586, 602]}, "(ζ, ζ, 0)": {"ζ = 0": [0, 0, 0, 123, 123, 183, 185, 201, 202, 203, 205, 218, 246, 262, 262, 354, 359, 360, 479, 481, 521, 521, 614, 615], "ζ = 1/6*": [33, 69, 70, 121, 130, 159, 167, 177, 180, 203, 211, 221, 253, 287, 305, 334, 336, 370, 479, 491, 514, 518, 604, 612], "ζ = 1/4": [49, 101, 101, 115, 127, 133, 152, 167, 173, 210, 210, 226, 250, 309, 310, 312, 341, 378, 479, 506, 506, 513, 605, 606], "ζ = 1/3*": [68, 96, 106, 117, 121, 131, 148, 162, 168, 207, 220, 229, 249, 282, 287, 336, 365, 387, 479, 495, 503, 515, 597, 605], "ζ = 1/2": [70, 74, 104, 110, 110, 144, 153, 167, 168, 202, 230, 238, 238, 243, 272, 364, 371, 407, 478, 479, 481, 521, 586, 602]}, "(0, 0, ζ)": {"ζ = 0": [0, 0, 0, 123, 123, 183, 183, 201, 201, 202, 205, 226, 246, 262, 262, 354, 354, 360, 479, 479, 521, 521, 614, 635], "ζ = 3/8*": [29, 29, 36, 124, 124, 182, 182, 196, 197, 197, 206, 216, 261, 268, 268, 351, 351, 358, 481, 481, 520, 520, 616, 633], "ζ = 3/4*": [56, 56, 69, 124, 124, 179, 179, 181, 189, 189, 204, 205, 280, 280, 284, 342, 342, 352, 486, 486, 517, 517, 619, 629], "ζ = 9/8*": [80, 80, 101, 117, 117, 159, 177, 177, 182, 182, 200, 201, 297, 297, 307, 329, 329, 341, 495, 495, 512, 512, 623, 626], "ζ = 3/2": [102, 102, 102, 102, 131, 131, 178, 178, 178, 178, 199, 199, 313, 313, 313, 313, 326, 326, 504, 504, 504, 504, 625, 625]}}, "density_of_states": {"bin_width_cm-1": 40, "percent_of_modes": [1, 5, 10, 12, 12, 10, 7, 6, 7, 5, 0, 2, 14, 1, 1, 7]}, "mean_frequency_cm-1": 286, "mean_frequency_by_element_cm-1": {"Mo": 232, "F": 304}, "debye_temperature_of_the_mean_frequency_K": 549, "widest_gap_cm-1": 71, "branch_groups": [{"branches": 18, "range_cm-1": [0, 407], "kinetic_energy_percent": {"F": 70, "Mo": 30}}, {"branches": 4, "range_cm-1": [478, 521], "kinetic_energy_percent": {"F": 88, "Mo": 12}}, {"branches": 2, "range_cm-1": [586, 635], "kinetic_energy_percent": {"F": 93}}], "zero_point_energy_meV_per_atom": 53.2, "vibrational_free_energy_meV_per_atom": {"50 K": 53, "100 K": 51, "200 K": 38, "298 K": 18, "600 K": -85, "1000 K": -278}, "vibrational_entropy_J_per_K_mol_atoms": {"50 K": 2.0, "100 K": 6.8, "200 K": 16.5, "298 K": 24.2, "600 K": 39.9, "1000 K": 52.2}, "isochoric_heat_capacity_J_per_K_mol_atoms": {"50 K": 4.1, "100 K": 10.3, "200 K": 17.5, "298 K": 20.7, "600 K": 23.7, "1000 K": 24.5}, "isochoric_specific_heat_at_298_K_J_per_g_K": 0.542, "mean_on_site_force_constant_N_per_m": {"Mo": 426, "F": 136}, "rms_displacement_along_one_axis_at_298_K_Å": {"Mo": 0.102, "F": 0.135}, "rms_displacement_along_one_axis_at_0_K_Å": {"Mo": 0.036, "F": 0.066}, "rms_displacement_by_axis_at_298_K_Å": {"Mo": {"c": 0.094, "perpendicular to c": 0.106}, "F": {"c": 0.136, "perpendicular to c": 0.134}}}, "ground_state": {"method": "r²SCAN+U", "program": "dft", "energy_above_hull_meV_per_atom": 0, "magnetic_order": "antiferromagnetic"}, "notes_on_the_results": {"notes": ["The zone's boundary is listed only where a wave doubles the cell. The softest mode there has 71% of its kinetic energy on Mo and 29% on F.", "The forces are those of its calculated antiferromagnetic order at 0 K."]}, "run_times": {"this_property": ["r²SCAN+U single point, 7 runs (8 atoms, 128 k-points, spin-polarised): 11 to 58 s each on 4 vCPUs (AMD EPYC), summing to 3.7 min.", "r²SCAN+U single point, 9 runs (16 atoms, 64 k-points, spin-polarised): 16 to 30 s each on 16 vCPUs (AMD EPYC), summing to 2.9 min.", "r²SCAN+U single point, 34 runs (spin-polarised): from 9 s (16 atoms, 64 k-points) to 1.9 min (32 atoms, 32 k-points) on 16 vCPUs, summing to 15 min.", "PBEsol+U single point, 2 runs (8 atoms, spin-polarised): 6 s (108 k-points) and 10 s (7×7×7 k-mesh) on 4 vCPUs (AMD EPYC).", "PBEsol+U relaxation (8 atoms, 108 k-points, spin-polarised, 6 steps): 7 s on 4 vCPUs (AMD EPYC).", "PBEsol+U single point with band energies, 2 runs (8 atoms, 7×7×7 k-mesh, spin-polarised): 12 s (bands at 29 k-points) and 22 s (bands at 92 k-points) on 4 vCPUs (AMD EPYC).", "PBEsol+U DFPT permittivity and Born charges with their ground state (8 atoms, 108 k-points, spin-polarised): 35 s on 16 vCPUs (AMD EPYC).", "phonopy, phonon spectrum and thermal properties from given force constants (8 atoms): 4 s on 4 vCPUs (AMD EPYC).", "phonopy, phonon density of states from given force constants (8 atoms): 3 s on 4 vCPUs (AMD EPYC).", "phonopy, phonon dispersion from given force constants (8 atoms): 2 s on 4 vCPUs (AMD EPYC).", "Together these used 5.3 vCPU-hours."]}}